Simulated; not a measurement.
{"material": "amorphous Si₆₂Ba₃₈ oxide", "nominal_atomic_percent": {"Ba": 14.5, "O": 61.83, "Si": 23.66}, "how_its_cells_were_made": "The learned potential PET-MAD-S 1.6 cooled 6 melts of about 101 atoms (starting temperature 3800 to 4400 K) at 85 to 96 K/ps, with its pressure corrected to DFT's, to 45% of their starting temperature, and then to 300 K in a few ps. VASP, in r²SCAN+rVV10 without spin, then relaxed each glass's atoms and volume at 0 K. Springs kept the hot anions from pairing. So fast a quench leaves more disorder than a real glass has, and the composition may really crystallise or unmix.", "cells": 6, "density": {"method": "The volume that VASP's r²SCAN+rVV10 gave after the learned potential's quench.", "known_error": "It was 4% from the measured density (root mean square) in 45 oxide glasses and dense films.", "g_per_cm3": 3.84}, "thermal_conductivity": {"method": "Calculated by the harmonic theory of Allen and Feldman, in r²SCAN+rVV10 without spin, by our plane-wave PAW DFT code. That relaxed each cell's atoms again at its volume, to 0.003 eV/Å, and found its force constants by perturbation theory, at 500 eV and Γ. They were interpolated to 4×4×4 wavevectors, with the long-ranged forces of the Born charges. A mode's diffusivity sums its couplings to the others by the heat flux, and we gave that sum's delta function a Gaussian's standard deviation of 1.2 to 1.3 meV, which is four spacings of the lower half of the modes. The modes have Bose–Einstein statistics, and the structure is frozen at every temperature. Anharmonicity, the long free paths of sound waves, any electrons' heat and a film's interfaces are left out.", "known_error": "It usually reads low, and it failed its check on films. For about 55 bulk oxide glasses at room temperature, it gave a median 0.8 of the measured value, and 0.65 to 1.1 for eight in ten. About a quarter of those were measured as diffusivities, which we multiplied by our own heat capacities. For 19 oxide and nitride films the median was 0.8 too, but that range was 0.5 to 1.6, and it predicted the changes between one laboratory's films no better than assuming none. In–Zn and In–Ga–Zn oxides read 0.45 to 0.75, and no oxide of Hf or Zr could be checked. Other temperatures are nearly unchecked, and the cold values can be much lower still, as Si₃N₄'s was at 100 K.", "numerical_tests": "In tests on three to fourteen oxide cells each, other k-points, a higher cutoff or HSE06 moved the value at 300 K by under 2%. Twice the atoms moved Al₂O₃'s by 2%, and SiO₂'s by −1 ± 8%. VASP's force constants, with our own sum, agreed within 3% in two cells.", "at_300_k_w_per_m_k": 0.522, "its_standard_error_over_the_cells": 0.009, "by_cell_at_300_k_w_per_m_k": {"1": 0.552, "2": 0.498, "3": 0.502, "4": 0.504, "5": 0.535, "6": 0.538}, "thermal_diffusivity_at_300_k_mm2_per_s": 0.293, "by_temperature_w_per_m_k": {"100 K": 0.307, "150 K": 0.39, "200 K": 0.447, "250 K": 0.489, "300 K": 0.522, "400 K": 0.567, "500 K": 0.595, "600 K": 0.614}}, "minimum_thermal_conductivity": {"method": "Cahill and Pohl's formula, for comparison, with the speeds of sound from Voigt's averages of VASP's r²SCAN+rVV10 elastic constants. For those a learned potential proposed how the ions follow a strain.", "known_error": "For about 75 oxides and nitrides, the value at 300 K was a median 1.0 times the measured one, and 0.7 to 1.6 for eight in ten. Such cells' Young's moduli average about a fifth under the measured ones, so the speeds are probably a tenth low.", "longitudinal_and_transverse_speeds_km_per_s": [4.5, 2.48], "at_300_k_w_per_m_k": 0.77, "at_high_temperature_w_per_m_k": 0.84}, "thermodynamics": {"method": "Our harmonic sums over the same r²SCAN+rVV10 modes of our DFT code, at constant volume.", "known_error": "They weren't checked against measurements. They leave out anharmonicity, expansion, the glass transition and the configurational entropy.", "heat_capacity_j_per_g_k": {"100 K": 0.217, "150 K": 0.301, "200 K": 0.367, "250 K": 0.42, "300 K": 0.463, "400 K": 0.528, "500 K": 0.57, "600 K": 0.599}, "vibrational_entropy_at_300_k_j_per_k_and_mole_of_atoms": 19.9, "zero_point_energy_mev_per_atom": 84.9}, "vibrations": {"method": "Our sums over the same harmonic r²SCAN+rVV10 modes and Allen–Feldman diffusivities of our DFT code, with the cells pooled. A participation ratio is 1 where all atoms share a mode's energy equally.", "known_error": "They weren't checked against measurements. In four cells of various glasses, VASP's wavenumbers agreed within about 5 cm⁻¹ (root mean square). So small a cell describes the lowest band poorly, and overstates a localised mode's participation ratio.", "columns": ["per cent of the modes", "their mean diffusivity in mm²/s", "per cent of the conductivity at 300 K", "their mean participation ratio at Γ", "per cent of the infrared intensity at Γ, by the Born charges of every cell"], "by_wavenumber_per_cm": {"0 to 100": [13.7, 0.474, 32.5, 0.18, 1.4], "100 to 200": [16.9, 0.321, 26.3, 0.37, 5.8], "200 to 300": [11.6, 0.249, 13.0, 0.36, 2.8], "300 to 400": [10.8, 0.225, 9.7, 0.36, 4.8], "400 to 500": [11.7, 0.269, 10.9, 0.43, 11.0], "500 to 600": [4.8, 0.137, 2.0, 0.29, 2.9], "600 to 700": [4.4, 0.148, 1.5, 0.25, 3.0], "700 to 800": [4.9, 0.117, 1.1, 0.18, 4.9], "800 to 900": [2.1, 0.041, 0.1, 0.06, 7.5], "900 to 1000": [7.3, 0.128, 1.0, 0.14, 25.6], "1000 to 1100": [9.1, 0.19, 1.5, 0.2, 24.3], "1100 to 1200": [2.6, 0.178, 0.3, 0.1, 6.1]}}, "dielectric_response": {"method": "Perturbation theory in r²SCAN+rVV10 by our DFT code, on a shifted 2×2×2 mesh, with the ions' part from the harmonic modes at Γ. One soft mode can dominate that part in a cell, so these are medians over every cell.", "known_error": "These weren't themselves checked against measurements. In 356 oxide cells both constants were a median 2% above those of a method in VASP, whose static constant erred by about 25% against measured oxides. That one was 1.6 to 1.8 times too high for five of nine films with much La or Zr, and only 0.4 to 0.6 of the four highest measured constants, those of Nb₂O₅, SrTa₂O₆, LaLuO₃ and a bismuth borate.", "electronic_dielectric_constant": 2.68, "static_dielectric_constant": 9.08, "mean_born_charges_e": {"Ba": 2.63, "O": -1.8, "Si": 3.1}}, "run_times": ["r²SCAN+rVV10 relaxation, perturbation theory with a field and Allen–Feldman sums in our DFT code, 6 runs (100 to 102 atoms): 494 to 642 s each on 16 vCPUs (AMD EPYC)."]}